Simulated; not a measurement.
{"formula": "LaRu4Sb12", "space_group": "Im-3", "property": "the elastic constants, and the bulk, shear and Young's moduli", "method": {"name": "small strains, starting from the crystal as relaxed in revPBE", "program": "our DFT code", "run_in": "revPBE", "as_run": ["Our DFT code strained the relaxed crystal, in revPBE."], "in_general": "The cell is strained slightly along each independent direction, its atoms are relaxed, and the elastic constants are read from the stresses, in the ground state's own method and magnetic order. The moduli are Hill's means for a dense polycrystal at 0 K. They say how a perfect crystal gives at first, and nothing of when it yields or breaks. Our DFT code, VASP or ABINIT gives the forces and stresses, and our own scripts fit the constants to them. Outside our DFT code they also relax the atoms, and they correct VASP's stress for its cutoff."}, "notes": ["Our DFT code strained the relaxed crystal, in revPBE."], "values": {"bulk_modulus_in_GPa": 90, "shear_modulus_in_GPa": 48, "Young's_modulus_in_GPa": 122}, "structure": {"cell": {"a": 9.437}, "sites": [["La", "2a", 0, 0, 0], ["Ru", "8c", 0.25, 0.25, 0.25], ["Sb", "24g", 0, 0.1585, 0.3405]], "relaxed_in": "revPBE", "starting_structure": "a calculated one from the Materials Project"}, "notes_on_the_results": {"notes": ["Elastic constants in GPa (atoms relaxed under strains of about 2%): C₁₁ = 180, C₁₂ = 45.1, C₄₄ = 38.1.", "A polycrystal, by Hill's mean: bulk modulus 90.1 GPa, shear modulus 48.0 GPa, Young's modulus 122 GPa, Poisson's ratio 0.27."]}, "run_times": {"this_calculation": ["Our DFT code, revPBE relaxation in a fixed cell for the elastic constants, 2 runs (17 atoms, 9×9×9 k-mesh): 3.5 min (5 steps) and 6.2 min (6 steps) on 16 vCPUs."]}}